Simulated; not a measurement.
{"formula": "NiCu2Au", "space_group": "I4/mmm", "property": "plasma frequency and Fermi velocity", "method": {"name": "r²SCAN", "program": "The DFT code and BoltzTraP2 26.3.1", "known_error": "In our tests on 28 metals, its plasma frequencies missed the measured ones by 13% in the median and were mostly too high, most of all in the magnets Fe and FeSn, at 1.7 and 2.6 times the measured."}, "notes": ["BoltzTraP2 interpolated the bands from 905 irreducible k-points. The sums over the Fermi surface are at 300 K, without spin–orbit coupling. The plasma frequency is Drude's, unscreened. All electrons are taken to have one mean free path λ, which isn't calculated. Correlations that make electrons heavier are left out."], "structure": {"cell": {"a": 3.736, "c": 7.28}, "sites": [["Ni", "2a", 0, 0, 0], ["Cu", "4d", 0, 0.5, 0.25], ["Au", "2b", 0, 0, 0.5]], "relaxed_in": "r²SCAN", "starting_structure": "a calculated one from the Alexandria database"}, "values": {"plasma_frequency_eV": 6.13, "rms_fermi_velocity_1e5_m_per_s": 6.1, "resistivity_times_mean_free_path_1e-16_ohm_m2": 8.61, "lowest_plasma_frequency_eV": 6.11, "highest_plasma_frequency_eV": 6.16, "resistivity_times_mean_free_path_along_best_axis_1e-16_ohm_m2": 8.58, "resistivity_times_mean_free_path_along_worst_axis_1e-16_ohm_m2": 8.68}, "ground_state": {"method": "r²SCAN", "program": "dft", "energy_above_hull_meV_per_atom": 55, "magnetic_order": "none"}, "notes_on_the_results": {"notes": ["The plasma frequency is 6.11 eV in the ab plane and 6.16 along c, with a root mean square of 6.13. On their own k-mesh, these sums have 0.49 states per eV and atom at the Fermi level.", "The resistivity times λ is 8.58 × 10⁻¹⁶ Ω m² in the ab plane and 8.68 along c, with a harmonic mean of 8.61."]}, "run_times": {"this_property": ["r²SCAN single point with band energies, 5 runs (4 atoms, 864 k-points): from 9 s (bands at 153 k-points) to 21 s (bands at 905 k-points) on 4 vCPUs (AMD EPYC), summing to 76 s.", "BoltzTraP2, band interpolation and Boltzmann transport, 3 runs (4 atoms, 5 bands): from 9 s (330 irreducible k-points) to 14 s (905 irreducible k-points) on 4 vCPUs (AMD EPYC), summing to 33 s.", "Together these used 7.3 vCPU-minutes."]}}